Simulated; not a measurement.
{"formula": "Y5Ag4Au", "space_group": "P4/mmm", "property": "Bader charges", "method": {"name": "r²SCAN, with Bader's analysis of the density", "program": "our DFT code", "known_error": "In our tests on over 100 crystals, our DFT code's and VASP's mean charges of an element differed by 0.01 e in the median, and by about 0.3 e at most, in perchlorates, where our DFT code's match a calculation with all the electrons."}, "notes": ["Sites are numbered by element in the order of the structure's list, and are given only where an element's atoms differ by 0.05 e or more.", "A Bader charge is not an oxidation state: in a salt it's usually smaller, and in an alloy it also counts how the atoms share the space.", "Our own script averages the atoms' charges, and gives any maximum of the density on a bond between two like atoms of a non-metal or metalloid to those atoms.", "Electrons between the atoms, as in an electride, count as an atom's unless the density has a maximum there.", "The values leave out spin–orbit coupling."], "structure": {"cell": {"a": 3.622, "c": 18.049}, "sites": [["Y", "1a", 0, 0, 0], ["Y", "2g", 0, 0, 0.2013], ["Y", "2g", 0, 0, 0.403], ["Ag", "2h", 0.5, 0.5, 0.1003], ["Ag", "2h", 0.5, 0.5, 0.3006], ["Au", "1d", 0.5, 0.5, 0.5]], "relaxed_in": "r²SCAN", "starting_structure": "a calculated one from the Open Quantum Materials Database"}, "values": {"mean_charges_e": {"Y": 1.62, "Ag": -1.56, "Au": -1.85}, "charges_of_unlike_sites_e": {"Y1": 1.59, "Y2": 1.59, "Y3": 1.67}, "mean_basin_volumes_Å3": {"Y": 16.9, "Ag": 30.2, "Au": 31.4}}, "ground_state": {"method": "r²SCAN", "program": "our DFT code", "energy_above_hull_meV_per_atom": 4, "magnetic_order": "none"}, "run_times": {"this_property": ["Our DFT code, r²SCAN single point with Bader charges (10 atoms, 392 k-points): 28 s on 4 vCPUs (AMD EPYC)."]}}